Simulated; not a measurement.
{"formula": "TlYTe2", "space_group": "R-3m", "property": "surface energy and band edges", "of": {"face": "(1 0 -1 4)", "termination": "Te, with TlY at 0.15 Å beneath it as cut"}, "method": {"name": "r²SCAN+rVV10 on a slab, with HSE06 for the band edges that are marked so", "program": "dft", "known_error": "In our tests on ten faces, ionisation energies were on average 0.4 eV off in HSE06 and 0.8 in r²SCAN, and up to 1.1 and 1.7 too low (MgO), and seven faces' affinities 0.3 and 0.4 eV off on average, and up to 0.9 and 1.2; the surface energy is untested."}, "notes": ["The cut breaks 4.7 Tl–Te (3.43 Å) and 4.7 Y–Te (3.09 Å) bonds per nm², for the two new faces together.", "The slab is bare and stoichiometric. A learned potential (PET-OMat) chose its cut and starting positions, from which r²SCAN+rVV10 relaxed it, with its middle held. A reconstruction may have been missed.", "The remaining notes are on the crystal's structure and ground state.", "Without spin–orbit coupling, a narrow gap in r²SCAN+rVV10 of a compound of Sb, Te, Hg or Tl can be too wide as well as too narrow.", "With spin–orbit coupling a gap in r²SCAN+rVV10 is usually too narrow, so it needn't be nearer the real one than the gap without."], "structure": {"cell": {"a": 4.414, "c": 24.259}, "sites": [["Tl", "3a", 0, 0, 0], ["Y", "3b", 0, 0, 0.5], ["Te", "6c", 0, 0, 0.2386]], "relaxed_in": "r²SCAN+rVV10", "starting_structure": "a calculated one from the Materials Project", "slab": {"atoms": 28, "thickness_A": 22.6, "surface_cell": {"a": 4.41, "b": 9.56, "gamma": 90.0}}}, "values": {"surface_energy_J_per_m2": 0.42, "ionisation_energy_eV": 4.05, "electron_affinity_eV": 3.27, "ionisation_energy_hse06_eV": 4.07, "electron_affinity_hse06_eV": 3.06, "gap_at_face_eV": 0.77, "tensile_surface_stress_averaged_over_directions_N_per_m": 0.4, "outer_atoms_move_out_from_slab_middle_A": {"Te": 0.03}}, "ground_state": {"method": "r²SCAN+rVV10", "program": "dft", "energy_above_hull_meV_per_atom": 0, "magnetic_order": "none"}, "notes_on_the_results": {"notes": ["The values leave out spin–orbit coupling, which takes the crystal's gap from 0.77 to 0.66 eV, and can move both band edges."]}, "run_times": {"this_property": ["The learned potential PET-OMat, first guess at the structure, which DFT may not use (4 atoms): 9 s on 4 vCPUs (Intel Xeon).", "The learned potential PET-OMat, screening and relaxations of candidate slabs, 3 runs (at most 128 atoms): from 21 s (1 face) to 2.4 min (13 faces) on 16 vCPUs, summing to 3.2 min.", "r²SCAN+rVV10 relaxation in a fixed cell, 6 runs (15 k-points, cell with vacuum): from 9 s (20 atoms, 4 steps) to 29 s (24 atoms, 5 steps) on 16 vCPUs, summing to 1.8 min.", "r²SCAN+rVV10 single point, 6 runs (cell with vacuum): from 8 s (20 atoms, 21 k-points) to 87 s (24 atoms, 28 k-points) on 16 vCPUs, summing to 2.8 min.", "r²SCAN+rVV10 single point, 6 runs: from 16 s (4 atoms, 231 k-points) to 36 s (20 atoms, 8 k-points, cell with vacuum) on 4 vCPUs (Intel Xeon), summing to 2.7 min.", "r²SCAN+rVV10 single point with band energies, 3 runs (cell with vacuum): from 31 s (28 atoms, 21 k-points, bands at 21 k-points) to 59 s (24 atoms, 28 k-points, bands at 26 k-points) on 16 vCPUs (Intel Xeon), summing to 2.0 min.", "r²SCAN+rVV10 single point with band energies, 2 runs (4 atoms, bands at 1 k-point): 5 s (108 k-points) and 6 s (196 k-points) on 4 vCPUs (Intel Xeon).", "HSE06 single point with band energies (4 atoms, 108 k-points, bands at 1 k-point): 15 s on 16 vCPUs (Intel Xeon).", "HSE06 single point, 3 runs (cell with vacuum): from 49 s (16 atoms, 12 k-points) to 69 s (20 atoms, 8 k-points) on 16 vCPUs (Intel Xeon), summing to 2.8 min.", "Together these used 3.6 vCPU-hours.", "These runs were for 3 cuts of its faces together."]}}